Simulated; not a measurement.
{"formula": "AgAu5Bi", "space_group": "P4/mmm", "property": "orbital make-up of the electronic states", "method": {"name": "r²SCAN, with Löwdin's projections of the states", "program": "our DFT code", "known_error": "In our tests on 61 crystals, our DFT code and VASP agreed within 0.05 eV on a centre and 1 point on a share nine times in ten, but another choice of orbitals often changes a share by 10 to 60% of itself, and typically moves a centre by 0.1 eV, or by 0.3 for an early metal's d and 0.7 for a metal's p."}, "notes": ["Our DFT code projects the states on free atoms' orbitals, made orthogonal by Löwdin's method, and our own script averages over energy, so counts and shares are approximate.", "A shell's centre is the mean energy of the middle 80% of its filled states, over all its element's atoms, and its marks are the means around their 10% and 90% points. Its count includes its share of the bonds, so a formally empty shell has one too.", "Energies are from the Fermi level, and states are counted down to −12 eV, or −17 for Bi 6s and Bi 6p. A shell may have gaps between its marks, so its centre is a mean and needn't be a level. Weight in a distant band can pull a mark far out, and the centre too.", "Densities of states are of both spins, and are converged to about 5%, except beside narrow peaks and in dips. Those at the Fermi level are averaged over about 0.1 eV, so beside a steep edge they take in its tail.", "These states are calculated without spin–orbit coupling, which would split Au 5d and Bi 6p."], "caution": "Some of these results are doubtful; see the notes after them.", "structure": {"cell": {"a": 4.05, "c": 8.694}, "sites": [["Ag", "1a", 0, 0, 0], ["Au", "1c", 0.5, 0.5, 0], ["Au", "4i", 0, 0.5, 0.2437], ["Bi", "1d", 0.5, 0.5, 0.5]], "relaxed_in": "r²SCAN", "starting_structure": "a calculated one from the Alexandria database"}, "values": {"filled_shells": {"Ag 4d": {"electrons_per_atom": 9.9, "centre_eV": -4.55, "lower_mark_eV": -6.3, "upper_mark_eV": -2.8}, "Au 5d": {"electrons_per_atom": 9.7, "centre_eV": -4.31, "lower_mark_eV": -6.2, "upper_mark_eV": -2.6}, "Bi 6s": {"electrons_per_atom": 1.9, "centre_eV": -11.03, "lower_mark_eV": -12.1, "upper_mark_eV": -3.9}, "Bi 6p": {"electrons_per_atom": 3.3, "centre_eV": -3.35, "lower_mark_eV": -6.5, "upper_mark_eV": -0.5}}, "states_at_the_fermi_level_per_eV_per_atom": 0.39, "mean_states_per_eV_per_atom_in_ranges_from_the_fermi_level": {"−1.5 to 0 eV": 0.34, "−0.3 to 0 eV": 0.41, "0 to 0.3 eV": 0.35, "0 to 1.5 eV": 0.31}, "shares_at_the_fermi_level_percent": {"Bi 6p": 28, "Au 5d": 20, "Ag 4d": 2, "Bi 6s": 1, "the rest": 49}, "states_at_the_fermi_level_per_eV_per_atom_of_its_element": {"Ag 4d": 0.045, "Au 5d": 0.11, "Bi 6s": 0.033, "Bi 6p": 0.75}}, "ground_state": {"method": "r²SCAN", "program": "our DFT code", "energy_above_hull_meV_per_atom": 63, "magnetic_order": "none"}, "notes_on_the_results": {"notes": ["Within 1.5 eV of the Fermi level the density of states, per eV and atom and averaged over about 0.1 eV, is highest (0.42) at −0.05 eV. Within 1.5 eV of the Fermi level it is lowest (0.28) at −0.70 eV.", "The rest of the states lies in shells that aren't named, such as most elements' outer s, or in no orbital, as between the atoms. At the Fermi level it is so large that the named shells are a poor description. Most metals' empty p shells aren't projected on, so their neighbours' counts and shares take in part of that weight."]}, "run_times": {"this_property": ["Our DFT code, r²SCAN single point with density of states (7 atoms, 324 k-points, 2,048-point k-mesh for the density of states): 82 s on 4 vCPUs (Intel Xeon)."]}}